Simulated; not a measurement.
{"material": "Cmcm NiB(111) on C2/m CuAl(001)", "family": "joints between two conductors", "design": {"substrate": "CuAl", "film": "NiB", "fit": 1}, "method": "One abrupt interface between two stoichiometric slabs in vacuum, at 0 K, with the film strained to the substrate. Indices are on the axes of each space group's standard setting. Each crystal was relaxed beforehand in r²SCAN+rVV10 in VASP. The learned potential PET-MAD ranked its faces and endings, and with D3 chose the arrangement, and but for magnetic metals and some other magnets set the film's thinning and inner displacements and each slab's far face, which DFT holds as they are. r²SCAN+rVV10 in our DFT code (PAW, 480 eV, dipole correction) relaxed up to 6 Å on each side of the interface, and the same atoms of each slab alone, for up to three pairs of endings. The values are those of the pair with the highest work of separation less the cost of its two cuts, which is the potential's less what the bare slabs gain in DFT.", "check_against_measurements": {"summary": "The works were compared with published values for 30 pairs. The 6 pairs of solid elements, whose values rest on estimated surface energies, were 0.27 J/m² off (root mean square), but the 24 of a metal on a carbide, nitride or boride, mostly measured as liquid drops and then raised by 28% (the median by which the solid metals' calculated surface energies exceed their liquids' measured surface tensions), were 1.3 J/m² too high on average, and their differences hardly beat predicting none (1.15 against 1.26 J/m²). The work functions of 41 faces, nearly all of elements, were 0.31 eV off, and 0.11 eV too low on average. Works between other compounds, and the distance, are unchecked. About a fifth of the library was added after this comparison: most of its magnets, ordered alloys and semimetals, every crystal of over 24 atoms, and those with Pr, Nd or a noble gas.", "properties": {"work of separation": {"bar": "missed, with an error in a change of 1.18 J/m², against a bar of 0.45 and 1.44 for predicting no change", "least_change_taken_as_resolved": "1.45 J/m²"}, "contact potential": {"bar": "missed, with an error in a change of 0.41 eV, against a bar of 0.30 and 0.82 for predicting no change", "least_change_taken_as_resolved": "0.45 eV"}}}, "warnings": ["Nothing tests how far the two crystals would react in time, or whether this interface could be grown. Other faces, endings or oxygen contents can give very different values."], "substrate": {"formula": "CuAl", "space_group": "C2/m", "lattice_lengths_A": [11.932, 4.062, 6.834], "face": "(001)", "cells_in_the_ending": 1, "outer_planes_before_relaxing": "CuAl₂, Cu₂ at 1.3 Å, Al₂ at 2.7 Å", "on_the_relaxed_bare_face": "each element's outermost atom lies at a depth of 0.0 Å for Cu and 0.0 Å for Al", "bare_work_function_eV": 4.04}, "film": {"formula": "NiB", "space_group": "Cmcm", "lattice_lengths_A": [2.908, 7.304, 2.959], "face": "(111)", "cells_in_the_ending": 1, "outer_planes_before_relaxing": "NiB, NiB at 0.6 Å, NiB at 2.1 Å, NiB at 2.6 Å", "on_the_relaxed_bare_face": "each element's outermost atom lies at a depth of 0.0 Å for B and 0.2 Å for Ni", "note": "The lattice lengths are the unstrained crystal's, and the bare levels the strained film's.", "bare_work_function_eV": 5.34}, "fit": "3 cells of NiB(111) on 2 of CuAl(001), with [3-1-2] along [110], in 48.5 Å² and 132 atoms; the film is strained by +4.5% and −1.8% in the plane and −0.9% along its normal", "values": {"work_of_separation_J_per_m2": 2.82, "shortest_distance_across_A": 2.14, "contact_potential_eV": 1.3}, "standard_errors": {}, "definitions": {"work_of_separation_J_per_m2": "The energy to part the interface into two relaxed slabs, with the film still strained.", "shortest_distance_across_A": "The shortest distance between an atom of the substrate and one of the film.", "contact_potential_eV": "The film's work function less the substrate's, on the bare faces that join."}, "search": ["the learned potential PET-MAD, with D3's dispersion, relaxed 48 placings of 3 pairs of endings, and has a work of separation of 3.04 J/m² for this one", "CuAl ends, before relaxing and in one cell of its face, in CuAl₂, Cu₂ at 1.3 Å, Al₂ at 2.7 Å", "NiB ends, before relaxing and in one cell of its face, in NiB, NiB at 0.6 Å, NiB at 2.1 Å, NiB at 2.6 Å"], "other_endings": ["in the same DFT with CuAl ending in Cu₂, Al₂ at 1.4 Å, Al at 1.7 Å, Cu₂ at 3.0 Å, which ranks 0.12 J/m² behind: contact potential +0.85 eV and work of separation 2.69 J/m², with a bare work function of 4.49 eV for CuAl and B–Cu nearest across (its joined cell's furthest atom, of Al, moved 0.31 Å)", "in the same DFT with CuAl ending in Cu₂, CuAl₂ at 1.3 Å, Cu₂ at 2.7 Å, which ranks 0.14 J/m² behind: contact potential +0.55 eV and work of separation 2.80 J/m², with a bare work function of 4.79 eV for CuAl and B–Cu nearest across (its joined cell's furthest atom, of Cu, moved 0.30 Å)"], "bonding": "shortest distance across 2.14 Å (B–Cu, the film's atom first); contacts within 1.17 times their covalent radii and 0.7 Å of both atoms' shortest: B–Cu 4.1 per nm² at 2.14–2.15 Å, B–Al 8.3 per nm² at 2.20–2.39 Å, Ni–Cu 6.2 per nm² at 2.40–2.81 Å, Ni–Al 16.5 per nm² at 2.43–2.80 Å", "structure": {"cell_A": [[-2.031, 5.966, 0.0], [-8.124, 0.0, 0.0], [0.0, 0.0, 40.96]], "symbols": "Cu Cu Al Al Al Cu Cu Al Cu Al Cu Cu Al Al Al Cu Cu Al Cu Al Cu Cu Al Al Al Cu Cu Al Cu Al Cu Cu Al Al Al Cu Cu Al Cu Al Cu Cu Al Al Al Cu Cu Al Cu Al Cu Cu Al Al Al Cu Cu Al Cu Al B Ni Ni B B Ni Ni B B Ni Ni B B Ni Ni B B Ni Ni B B Ni Ni B B Ni Ni B B Ni Ni B B Ni Ni B B Ni Ni B B Ni Ni B B Ni Ni B B Ni Ni B B Ni Ni B B Ni Ni B B Ni Ni B B Ni Ni B B Ni Ni B", "substrate_atoms": 60, "positions_from_the_learned_potential_A": [[-8.13, 2.42, 6.74], [-2.04, 4.03, 6.79], [-8.13, 0.18, 7.87], [-2.03, 2.01, 7.94], [-8.13, 4.26, 8.28], [-2.03, 0.35, 9.61], [-8.13, 1.96, 9.61], [-2.03, 5.56, 10.83], [-8.13, 4.13, 10.87], [-2.03, 2.7, 10.88], [-2.03, 0.35, 12.14], [-8.12, 1.99, 12.2], [-8.12, 4.07, 13.45], [-8.12, 0.11, 13.66], [-2.03, 2.12, 13.88], [-2.03, 4.2, 15.12], [-8.12, 5.84, 15.19], [-8.12, 3.51, 16.44], [-2.03, 2.06, 16.47], [-8.12, 0.62, 16.49], [-2.03, 4.25, 17.77], [-8.13, 5.86, 17.79], [-2.04, 1.99, 19.0], [-8.11, 4.03, 19.29], [-8.14, 0.06, 19.46], [-8.12, 2.14, 20.69], [-2.03, 3.75, 20.73], [-2.04, 1.39, 21.97], [-6.12, 5.82, 21.91], [-8.2, 4.24, 22.2], [-4.06, 2.42, 6.74], [-6.1, 4.03, 6.79], [-4.07, 0.18, 7.87], [-6.1, 2.01, 7.94], [-4.07, 4.26, 8.28], [-6.09, 0.35, 9.61], [-4.06, 1.96, 9.61], [-6.09, 5.56, 10.83], [-4.07, 4.13, 10.87], [-6.09, 2.7, 10.88], [-6.09, 0.35, 12.14], [-4.06, 1.99, 12.2], [-4.06, 4.07, 13.45], [-4.06, 0.11, 13.66], [-6.09, 2.12, 13.88], [-6.09, 4.2, 15.12], [-4.06, 5.84, 15.19], [-4.06, 3.51, 16.44], [-6.09, 2.06, 16.47], [-4.06, 0.62, 16.49], [-6.09, 4.25, 17.74], [-4.06, 5.86, 17.79], [-6.1, 2.0, 19.0], [-4.07, 3.99, 19.27], [-4.06, 0.03, 19.45], [-4.05, 2.09, 20.68], [-6.07, 3.69, 20.77], [-5.99, 1.49, 22.05], [-8.06, 0.02, 21.94], [-3.97, 4.35, 22.16], [-6.65, 0.82, 34.22], [-8.92, 4.62, 34.05], [-8.13, 2.26, 33.74], [-0.13, 0.17, 33.78], [-6.61, 2.93, 32.37], [-6.75, 0.79, 32.13], [-7.99, 4.37, 31.74], [-8.15, 2.27, 31.62], [-7.84, 1.03, 30.36], [-6.63, 2.89, 30.22], [-1.14, 2.48, 29.8], [-8.05, 4.34, 29.65], [-7.75, 3.13, 28.39], [-7.89, 1.01, 28.24], [-5.8, 2.59, 27.83], [-1.19, 2.46, 27.68], [-0.88, 1.23, 26.42], [-7.81, 3.09, 26.29], [-7.05, 0.69, 25.85], [-5.83, 2.57, 25.7], [-8.89, 3.32, 24.35], [-0.94, 1.2, 24.27], [-6.92, 2.89, 23.95], [-7.13, 0.69, 23.74], [-1.91, 2.81, 34.22], [-2.15, 0.65, 34.05], [-3.39, 4.25, 33.74], [-3.51, 2.16, 33.78], [-1.87, 4.92, 32.37], [-2.01, 2.78, 32.13], [-1.22, 0.39, 31.74], [-3.41, 4.25, 31.62], [-3.11, 3.02, 30.36], [-1.89, 4.88, 30.22], [-4.52, 4.47, 29.8], [-1.28, 0.37, 29.65], [-3.01, 5.11, 28.39], [-3.15, 3.0, 28.24], [-9.17, 4.58, 27.83], [-4.58, 4.46, 27.68], [-4.28, 3.22, 26.45], [-3.07, 5.09, 26.3], [-2.3, 2.69, 25.89], [-9.19, 4.54, 25.69], [-4.18, 5.33, 24.37], [-4.33, 3.25, 24.35], [-2.19, 4.77, 23.98], [-2.39, 2.71, 23.81], [-5.3, 4.8, 34.22], [-5.53, 2.64, 34.05], [-4.74, 0.27, 33.74], [-6.9, 4.14, 33.78], [-3.22, 0.94, 32.37], [-5.39, 4.77, 32.13], [-4.6, 2.38, 31.74], [-4.77, 0.28, 31.62], [-6.49, 5.01, 30.36], [-3.24, 0.9, 30.22], [-5.88, 0.49, 29.8], [-4.67, 2.36, 29.65], [-4.36, 1.14, 28.39], [-6.54, 4.99, 28.24], [-2.4, 0.6, 27.83], [-5.93, 0.48, 27.68], [-7.65, 5.21, 26.43], [-4.43, 1.11, 26.3], [-5.68, 4.7, 25.88], [-2.43, 0.57, 25.7], [-5.56, 1.38, 24.36], [-7.63, 5.26, 24.31], [-3.51, 0.93, 24.0], [-5.74, 4.71, 23.68]], "relaxed_positions_A": [[-8.13, 2.42, 6.74], [-2.04, 4.03, 6.79], [-8.13, 0.18, 7.87], [-2.03, 2.01, 7.94], [-8.13, 4.26, 8.28], [-2.03, 0.35, 9.61], [-8.13, 1.96, 9.61], [-2.03, 5.56, 10.83], [-8.13, 4.13, 10.87], [-2.03, 2.7, 10.88], [-2.03, 0.35, 12.14], [-8.12, 1.99, 12.2], [-8.12, 4.07, 13.45], [-8.12, 0.11, 13.66], [-2.03, 2.12, 13.88], [-2.03, 4.2, 15.12], [-8.12, 5.84, 15.19], [-8.12, 3.51, 16.44], [-2.03, 2.06, 16.47], [-8.12, 0.62, 16.49], [-2.03, 4.23, 17.77], [-8.12, 5.87, 17.81], [-2.04, 1.98, 19.03], [-8.11, 4.03, 19.31], [-8.13, 0.05, 19.47], [-8.12, 2.13, 20.68], [-2.03, 3.75, 20.75], [-2.05, 1.41, 22.0], [-6.13, 5.83, 21.96], [-8.22, 4.2, 22.25], [-4.06, 2.42, 6.74], [-6.1, 4.03, 6.79], [-4.07, 0.18, 7.87], [-6.1, 2.01, 7.94], [-4.07, 4.26, 8.28], [-6.09, 0.35, 9.61], [-4.06, 1.96, 9.61], [-6.09, 5.56, 10.83], [-4.07, 4.13, 10.87], [-6.09, 2.7, 10.88], [-6.09, 0.35, 12.14], [-4.06, 1.99, 12.2], [-4.06, 4.07, 13.45], [-4.06, 0.11, 13.66], [-6.09, 2.12, 13.88], [-6.09, 4.2, 15.12], [-4.06, 5.84, 15.19], [-4.06, 3.51, 16.44], [-6.09, 2.06, 16.47], [-4.06, 0.62, 16.49], [-6.09, 4.25, 17.74], [-4.06, 5.86, 17.81], [-6.1, 2.0, 19.02], [-4.07, 3.99, 19.29], [-4.07, 0.03, 19.47], [-4.06, 2.1, 20.7], [-6.08, 3.71, 20.78], [-6.01, 1.53, 22.06], [-8.07, 0.04, 21.96], [-3.97, 4.37, 22.2], [-6.66, 0.82, 34.29], [-8.93, 4.62, 34.12], [-8.13, 2.25, 33.81], [-0.14, 0.16, 33.85], [-6.62, 2.93, 32.45], [-6.76, 0.78, 32.2], [-8.0, 4.36, 31.81], [-8.16, 2.26, 31.7], [-7.85, 1.03, 30.43], [-6.63, 2.88, 30.3], [-1.15, 2.47, 29.88], [-8.06, 4.34, 29.72], [-7.75, 3.12, 28.46], [-7.9, 1.01, 28.31], [-5.81, 2.57, 27.9], [-1.19, 2.46, 27.74], [-0.89, 1.24, 26.48], [-7.79, 3.09, 26.35], [-7.05, 0.7, 25.89], [-5.82, 2.57, 25.76], [-8.89, 3.34, 24.42], [-0.92, 1.21, 24.32], [-6.91, 2.91, 24.02], [-7.13, 0.7, 23.77], [-1.92, 2.8, 34.29], [-2.16, 0.64, 34.12], [-3.4, 4.24, 33.81], [-3.52, 2.15, 33.85], [-1.88, 4.91, 32.45], [-2.02, 2.77, 32.2], [-1.22, 0.39, 31.81], [-3.42, 4.25, 31.7], [-3.11, 3.01, 30.43], [-1.89, 4.87, 30.3], [-4.53, 4.46, 29.88], [-1.29, 0.36, 29.72], [-3.02, 5.11, 28.46], [-3.16, 3.0, 28.31], [-9.19, 4.57, 27.9], [-4.57, 4.46, 27.75], [-4.29, 3.22, 26.51], [-3.05, 5.1, 26.36], [-2.33, 2.7, 25.95], [-9.18, 4.54, 25.75], [-4.16, 5.35, 24.46], [-4.31, 3.26, 24.38], [-2.18, 4.8, 24.03], [-2.37, 2.71, 23.87], [-5.31, 4.79, 34.29], [-5.54, 2.63, 34.12], [-4.75, 0.26, 33.81], [-6.91, 4.14, 33.85], [-3.23, 0.94, 32.45], [-5.4, 4.76, 32.2], [-4.61, 2.38, 31.81], [-4.77, 0.27, 31.7], [-6.5, 5.0, 30.43], [-3.25, 0.89, 30.3], [-5.88, 0.48, 29.88], [-4.67, 2.35, 29.72], [-4.37, 1.13, 28.46], [-6.55, 4.98, 28.31], [-2.42, 0.59, 27.9], [-5.94, 0.47, 27.74], [-7.65, 5.21, 26.49], [-4.42, 1.11, 26.36], [-5.68, 4.69, 25.94], [-2.42, 0.58, 25.77], [-5.55, 1.4, 24.4], [-7.62, 5.27, 24.34], [-3.51, 0.92, 24.05], [-5.71, 4.72, 23.74]], "largest_force_eV_per_A": 0.018}, "run_times": ["structure search with the learned potential PET-MAD and D3 (132 atoms): 215 s on 16 vCPUs (AMD EPYC).", "r²SCAN+rVV10 relaxation of a slab in our DFT code, 7 runs (60 to 132 atoms): 37 to 406 s each on 16 vCPUs (AMD EPYC, Intel Xeon).", "r²SCAN+rVV10 single point of a slab in our DFT code, 7 runs (60 to 132 atoms): 66 to 523 s each on 16 vCPUs (Intel Xeon)."]}